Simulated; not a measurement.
{"series": "Y in conducting nitrides, on a metal's site", "what_changes": "the host", "about": "These values are gathered from the members' own records, and the series may have further members that aren't given here. A pair of members is compared in the methods that have both. The methods disagree on it if two put it in opposite orders, each by more than any stated margin, and it's otherwise too close to tell if one is within that margin. Signs are counted likewise. A percentage is null where the mean size is within the margin. Agreement between methods doesn't show that they're right.", "quantities": [{"quantity": "the solution energy from the guest's element, with the replaced atom going to its own pure element, in eV", "methods_and_checks": ["Calculated in the DFT code at 0 K, at r²SCAN's structures, which began from a learned potential's search. The other methods are single points. These solution energies haven't been checked against measurements."], "members": [{"member": "TiN (Ti site)", "r²SCAN": 1.57, "PBEsol": 1.67, "RPBE": 1.42, "optB86b-vdW": 1.52}, {"member": "Ti₂AlN (Al site)", "r²SCAN": 2.2, "PBEsol": 2.03, "RPBE": 2.1, "optB86b-vdW": 2.03}, {"member": "Ti₂AlN (Ti site)", "r²SCAN": 1.74, "PBEsol": 1.69, "RPBE": 1.56, "optB86b-vdW": 1.57}, {"member": "Ti₂N (Ti site)", "r²SCAN": 2.02, "PBEsol": 1.99, "RPBE": 1.86, "optB86b-vdW": 1.88}, {"member": "ordered Ti₂CN (Ti site)", "r²SCAN": 2.35, "PBEsol": 2.43, "RPBE": 2.18, "optB86b-vdW": 2.26}, {"member": "V₂N (V site)", "r²SCAN": 2.35, "PBEsol": 2.28, "RPBE": 2.15, "optB86b-vdW": 2.13}, {"member": "hexagonal VN (V site)", "note": "Its own record lists a doubt.", "r²SCAN": 3.8, "PBEsol": 3.87, "RPBE": 3.52, "optB86b-vdW": 3.6}, {"member": "ZrN (Zr site)", "r²SCAN": 0.03, "PBEsol": 0.23, "RPBE": 0.14, "optB86b-vdW": 0.12}, {"member": "Nb₂N (Nb site)", "r²SCAN": 0.48, "PBEsol": 0.54, "RPBE": 0.55, "optB86b-vdW": 0.44}, {"member": "Nb₄N₃ (Nb site)", "r²SCAN": -0.5, "PBEsol": -0.31, "RPBE": -0.37, "optB86b-vdW": -0.46}, {"member": "hexagonal NbN (Nb site)", "r²SCAN": 1.35, "PBEsol": 1.2, "RPBE": 1.23, "optB86b-vdW": 1.12}, {"member": "orthorhombic MoN (Mo site)", "note": "Its own record lists a doubt.", "r²SCAN": -0.86, "PBEsol": -0.86, "RPBE": -0.86, "optB86b-vdW": -0.98}, {"member": "tetragonal Mo₂N (Mo site)", "note": "Its own record lists a doubt.", "r²SCAN": -1.28, "PBEsol": -1.02, "RPBE": -1.1, "optB86b-vdW": -1.19}, {"member": "HfN (Hf site)", "r²SCAN": -0.13, "PBEsol": 0.04, "RPBE": -0.12, "optB86b-vdW": -0.09}, {"member": "Ta₂N (Ta site)", "r²SCAN": 0.51, "PBEsol": 0.51, "RPBE": 0.5, "optB86b-vdW": 0.4}, {"member": "Ta₄N₅ (Ta site)", "r²SCAN": -0.51, "PBEsol": -0.06, "RPBE": -0.33, "optB86b-vdW": -0.29}, {"member": "Ta₅N₆ (Ta site)", "note": "Its own record lists a doubt.", "r²SCAN": -1.4, "PBEsol": -1.09, "RPBE": -1.26, "optB86b-vdW": -1.26}, {"member": "ordered Ta₄N₃ (Ta site)", "note": "Its own record lists a doubt.", "r²SCAN": -0.8, "PBEsol": -0.62, "RPBE": -0.71, "optB86b-vdW": -0.78}, {"member": "ε-TaN (Ta site)", "note": "Its own record lists a doubt.", "r²SCAN": -0.57, "PBEsol": -0.49, "RPBE": -0.57, "optB86b-vdW": -0.63}, {"member": "θ-TaN (Ta site)", "r²SCAN": 1.69, "PBEsol": 1.55, "RPBE": 1.47, "optB86b-vdW": 1.42}, {"member": "NbO-type WN (W site)", "r²SCAN": 1.09, "PBEsol": 1.28, "RPBE": 1.1, "optB86b-vdW": 1.06}, {"member": "tetragonal W₂N (W site)", "note": "Its own record lists a doubt.", "r²SCAN": -1.31, "PBEsol": -1.31, "RPBE": -1.29, "optB86b-vdW": -1.4}], "agreement": {"margin": 0.05, "all methods": {"on_each_member's_sign": {"agree": 20, "disagree": 0, "too_close_to_tell": 2}, "on_each_pair's_order": {"agree": 220, "disagree": 3, "too_close_to_tell": 8}}, "PBEsol against r²SCAN": {"on_each_member's_sign": {"agree": 20, "disagree": 0, "too_close_to_tell": 2}, "on_each_pair's_order": {"agree": 221, "disagree": 3, "too_close_to_tell": 7}, "mean_difference": 0.0786, "mean_absolute_difference_as_percent_of_the_mean_size": 10.3, "mean_absolute_difference_in_changes_between_members_as_percent_of_their_mean_size": 10.6}, "RPBE against r²SCAN": {"on_each_member's_sign": {"agree": 21, "disagree": 0, "too_close_to_tell": 1}, "on_each_pair's_order": {"agree": 223, "disagree": 0, "too_close_to_tell": 8}, "mean_difference": -0.0295, "mean_absolute_difference_as_percent_of_the_mean_size": 8.9, "mean_absolute_difference_in_changes_between_members_as_percent_of_their_mean_size": 9.6}, "optB86b-vdW against r²SCAN": {"on_each_member's_sign": {"agree": 21, "disagree": 0, "too_close_to_tell": 1}, "on_each_pair's_order": {"agree": 223, "disagree": 2, "too_close_to_tell": 6}, "mean_difference": -0.0614, "mean_absolute_difference_as_percent_of_the_mean_size": 9.2, "mean_absolute_difference_in_changes_between_members_as_percent_of_their_mean_size": 8.8}}}, {"quantity": "the migration barrier of the guest and a vacancy as a pair, along the easiest direction, in eV"}, {"quantity": "the activation energy at a fixed concentration of vacancies, in eV"}, {"quantity": "the binding energy of the lowest pair of the guest and a vacancy, positive where they attract, in eV"}]}